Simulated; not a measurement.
{"formula": "MoSe2", "space_group": "R3m", "property": "band gap's change with temperature", "method": {"name": "the non-adiabatic theory of Allen, Heine and Cardona, with r²SCAN's electrons and harmonic phonons from displaced atoms in a supercell", "program": "VASP 6.6.1, with our DFT code for the Born charges, the electronic permittivity and the expansion's effect on the gap; UPET 0.3.1 for the learned potentials; phonopy 4.13.0 to test the phonons; and our own scripts for the force constants, the longest polar waves, Fröhlich's estimate and the expansion", "known_error": "In our tests on tetrahedral group IV, III–V and II–VI semiconductors, 12 slopes near 300 K were typically 12% off measurement, mostly too gentle, and 15 zero-point shifts 40% off (most against the values in Miglio et al., arXiv:2011.12765), mostly too large in size, but other crystals may err far more: in LiH the method missed nearly all of the gap's measured fall from 0 to 300 K."}, "notes": ["Each shift, and each change of the cell, is from the static crystal, whose atoms are at rest. A band edge's shift is positive upward in energy. The edges' wave vectors are the ground state's, and a real or warm crystal may order its valleys otherwise. Excitons, spin–orbit coupling and the phonons' anharmonicity are left out.", "The thermal expansion is by the quasi-harmonic approximation to first order, in the learned potential PET-OMAD, on a structure that the potential relaxed and DFT didn't. Its strains are put on the cell that is given, and DFT gives their effect on the gap.", "That expansion may be far off, as the learned potential that gives it has no dispersion, which layers, chains and molecules need.", "The phonons were calculated in one supercell, of 81 atoms and with one wave vector for its electrons, and interpolated to a mesh of 32×32×32, with a correction for longer polar waves.", "The vibrations are calculated without rVV10, in the cell that was relaxed with it.", "In our tests on layered HfS₂ and MoSe₂, the gap's fall from 0 to 300 K at a fixed lattice was a fifth and a half of the measured one (PMC9502516 and PMC8978178), and the expansion made both misses larger.", "Fröhlich's binding, αħω, is what the field of the polar phonons alone would give a carrier at its band edge, and is only for comparison. Its mass is the square of the mean of √m over directions and over the edge's bands, a polar phonon's energy from the edge.", "A band edge's k is in the reciprocal vectors of the cell that is given."], "caution": "Some of these results are doubtful; see the notes after them.", "values": {"slope_at_300_K_meV_per_K": null, "zero_point_shift_meV": null, "shift_at_300_K_meV": null, "change_from_0_to_300_K_meV": null, "band_gap_at_300_K_in_r²SCAN+rVV10_eV": null, "by_vibrations_at_a_fixed_lattice": {"slope_at_300_K_meV_per_K": -0.2, "zero_point_shift_meV": -32, "shift_at_300_K_meV": -73}, "valence_edge_at_a_fixed_lattice": {"at": "the zone-boundary point k = (0, 0, 1.5)", "slope_at_300_K_meV_per_K": 0.02, "zero_point_shift_meV": 5, "shift_at_300_K_meV": 9}, "conduction_edge_at_a_fixed_lattice": {"at": "a point near k = (0.19, 0.19, 0)", "slope_at_300_K_meV_per_K": -0.18, "zero_point_shift_meV": -28, "shift_at_300_K_meV": -64}, "frohlich_coupling": {"hole": 0.031, "electron": 0.026}, "frohlich_binding_meV": {"hole": 1, "electron": 1}, "frohlich_mass_m_e": {"hole": 0.92, "electron": 0.64}, "mean_electronic_permittivity": 13.0, "mean_static_permittivity": 13.3, "mean_polar_phonon_meV": 37, "mean_phonon_meV": 25, "rms_displacement_along_one_axis_pm": {"Se": {"0 K": 3.7, "300 K": 7.6}, "Mo": {"0 K": 3.2, "300 K": 6.8}}}, "measured": ["Measured on MoSe2 (2H, P63/mmc): electronic permittivity 17.1 (in the basal plane, infrared reflectivity).", "Measured on MoSe2 (2H, P63/mmc): static permittivity 17.8 (in the basal plane, infrared reflectivity)."], "structure": {"cell": {"a": 3.308, "c": 19.604}, "sites": [["Mo", "3a", 0, 0, 0], ["Se", "3a", 0, 0, 0.2489], ["Se", "3a", 0, 0, 0.4178]], "relaxed_in": "r²SCAN+rVV10", "starting_structure": "a calculated one from the Open Quantum Materials Database"}, "ground_state": {"method": "r²SCAN+rVV10", "program": "our DFT code", "energy_above_hull_meV_per_atom": 0, "band_gap_eV": 1.0, "magnetic_order": "none"}, "notes_on_the_results": {"notes": ["The expansion changes the volume by +0.35% at 0 K and +1.08% at 300 K, by which temperature it has changed a by +0.21% and c by +0.66%.", "That would move the gap by +6 meV at 0 K and +27 meV at 300 K, with a slope of +0.083 meV/K.", "With that expansion the gap's shifts at 0 and 300 K would be −26 and −45 meV, with a slope of −0.120 meV/K. Those totals are too unsure to be among the values, and the shifts at a fixed lattice aren't those of a real crystal.", "Halving that mesh moves the shifts at 0 and 300 K by 0 and 0 meV, and the slope by 0.00 meV/K.", "A few long sound waves come out imaginary or next to zero from the interpolation, and the imaginary ones are left out.", "In VASP's runs for the vibrations, the gap between the wave vectors of the ground state's edges is 1.02 eV before any shift.", "The modes that slide and bend the layers are therefore rough, and so is the slope, which they feed.", "The remaining notes are on the crystal's structure and ground state.", "At its size, the gap in r²SCAN+rVV10 is typically 20 to 40% too narrow, by our tests, and can be under half the real one."]}, "run_times": {"this_property": ["Our DFT code, r²SCAN single point (3 atoms, 256 k-points): 3 s on 4 vCPUs (AMD EPYC).", "Our DFT code, r²SCAN DFPT permittivity and Born charges with their ground state (3 atoms, 256 k-points, 256-point k-mesh for the field's response in a reduced basis): 84 s on 4 vCPUs (AMD EPYC).", "The learned potential PET-OMAD, relaxation, and quasi-harmonic phonons in supercells (3-atom unit cell): 37 s on 4 vCPUs (Intel Xeon).", "Our DFT code, r²SCAN+rVV10 single point, 4 runs (3 atoms, 722 k-points): 11 to 16 s each on 4 vCPUs, summing to 57 s.", "Our DFT code, r²SCAN+rVV10 single point with band energies, 7 runs (3 atoms, 196 k-points): from 6 s (bands at 1 k-point) to 19 s (bands at 59 k-points) on 4 vCPUs, summing to 73 s."]}}